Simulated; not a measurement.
{"formula": "MnCo2GaN", "space_group": "P4/mmm", "property": "magnetic ground state among collinear orders", "method": {"name": "r²SCAN", "program": "dft", "known_error": "On metals of V to Ni other than oxides and halides in our tests, it told rightly whether a magnet has a net moment or is an antiferromagnet in 82 of 96, made strong magnets' net moments 14% too large on average, and gave moments to 13 of 22 that have no magnetic order. Its competing phases and elements may have used any of our builds. Put on one zero, their energies agreed within 0.13 meV per atom in nine of ten, but about one magnetic run in fifty ended in another state."}, "notes": ["The moments are spins alone, and a site's is that within a sphere whose radius is about 0.4 of its atom's shortest bond.", "Moments that are too large can reverse the polarisation's sign, as they do in iron.", "In our tests r²SCAN made most magnetic metals' net moments too large, a few by over half. A weak moment can be several times too large, and even a large one may not be real.", "r²SCAN puts the magnetic metals Cr, Fe and Co too low in energy beside many of their compounds, so this crystal's energy above the hull may be too high."], "caution": "Some of these results are doubtful; see the notes after them.", "values": {"magnetic_order": "ferromagnetic", "kind_of_order_is_decided_in_this_method": false, "net_moment_μB_per_formula_unit": 5.15, "magnetisation_T": 1.1, "site_moments_μB": {"Mn": 2.8, "Co": 1.05, "Ga": -0.11}, "spin_polarisation_at_fermi_level_percent": -56, "list_of_orders": [{"order": "parallel spins", "energy_meV_per_magnetic_atom": 0}, {"order": "spins opposed in none of the Co–Co pairs at 2.67 Å, half of the Co–Mn pairs at 2.69 Å, none of the bridged Co–Co pairs at 3.77 Å and all of the Mn–Mn pairs at 3.84 Å", "energy_meV_per_magnetic_atom": 17.8}, {"order": "spins opposed in half of the Co–Co pairs at 2.67 Å, 1/4 of the Co–Mn pairs at 2.69 Å, half of the bridged Co–Co pairs at 3.77 Å and none of the Mn–Mn pairs at 3.84 Å", "energy_meV_per_magnetic_atom": 33}, {"order": "Co opposed to Mn (spins opposed in none of the Co–Co pairs at 2.67 Å, all of the Co–Mn pairs at 2.69 Å, none of the bridged Co–Co pairs at 3.77 Å and none of the Mn–Mn pairs at 3.84 Å)", "energy_meV_per_magnetic_atom": 52}, {"order": "spins opposed in half of the Co–Co pairs at 2.67 Å, half of the Co–Mn pairs at 2.69 Å, all of the bridged Co–Co pairs at 3.77 Å and all of the Mn–Mn pairs at 3.84 Å", "energy_meV_per_magnetic_atom": 65}]}, "structure": {"cell": {"a": 3.769, "c": 3.836}, "sites": [["Mn", "1a", 0, 0, 0], ["Co", "2e", 0, 0.5, 0.5], ["Ga", "1c", 0.5, 0.5, 0], ["N", "1b", 0, 0, 0.5]], "relaxed_in": "r²SCAN", "starting_structure": "a calculated one from the Alexandria database"}, "ground_state": {"method": "r²SCAN", "program": "dft", "energy_above_hull_meV_per_atom": 172}, "notes_on_the_results": {"notes": ["By their coarse meshes of k-points, the list's energies can be several meV off.", "The polarisation is averaged over about 0.1 eV, and is negative since it favours the minority spin.", "The magnetic order is undecided, since the lowest states are too close to rank with confidence. One of them has opposed spins and no net moment, and the values are for another. The pairs that N bridges at over 140° are Co–N–Co at 3.77 Å (180°); and Mn–N–Mn at 3.84 Å (180°).", "This is the lowest state found from 11 collinear starts. The list's distances and energies, per Mn or Co atom, are from rougher runs with fewer k-points, on the structure relaxed from parallel spins. With the two compared states relaxed and with the full k-points, the best other state lies 2.4 meV per Mn or Co atom higher. The list leaves out further states, from +52 up."]}}